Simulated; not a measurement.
{"formula": "EuMnO3", "space_group": "Pnma", "property": "the elastic constants, and the bulk, shear and Young's moduli", "method": {"name": "small strains, starting from the crystal as relaxed in vdW-DF-cx", "program": "VASP 6.6.1", "run_in": "vdW-DF-cx", "as_run": ["VASP strained the relaxed crystal, in vdW-DF-cx."], "in_general": "The cell is strained slightly along each independent direction, its atoms are relaxed, and the elastic constants are read from the stresses, in the ground state's own method and magnetic order. The moduli are Hill's means for a dense polycrystal at 0 K. They say how a perfect crystal gives at first, and nothing of when it yields or breaks. Our DFT code, VASP or ABINIT gives the forces and stresses, and our own scripts fit the constants to them. Outside our DFT code they also relax the atoms, and they correct VASP's stress for its cutoff.", "caveats": ["The ground state's runs didn't search the filling of the open d or f shell, so a state of lower energy, perhaps with a gap, may have been missed."]}, "notes": ["VASP strained the relaxed crystal, in vdW-DF-cx."], "structure": {"cell": {"a": 5.37, "b": 7.587, "c": 5.369}, "sites": [["Eu", "4c", 0.0319, 0.25, 0.4941], ["Mn", "4a", 0, 0, 0], ["O", "4c", 0.4927, 0.25, 0.5632], ["O", "8d", 0.2184, 0.5335, 0.7184]], "relaxed_in": "vdW-DF-cx", "starting_structure": "a measured one from the Crystallography Open Database"}, "values": {"bulk_modulus_in_GPa": null, "shear_modulus_in_GPa": null, "Young's_modulus_in_GPa": null}, "notes_on_the_results": {"notes": ["Stiffness: no result. A strained cell's calculation didn't finish."]}, "run_times": {"this_calculation": ["The learned potential PET-OMat, finite-difference Hessian to precondition DFT's relaxation, 2 runs (20 atoms): 12 s each on 4 vCPUs (Intel Xeon).", "VASP, vdW-DF-cx relaxation in a fixed cell for the elastic constants, unfinished (20 atoms, 968 k-points, spin-polarised): 10 h on 32 vCPUs (AMD EPYC).", "Together these used 320 vCPU-hours."]}}